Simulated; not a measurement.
{"formula": "C6H4Cl2CoN2", "space_group": "Pnma", "property": "relaxed structure and formation energy", "method": {"name": "r²SCAN+rVV10", "program": "dft", "known_error": "On molecular and organic crystals with hydrogen in our tests, none with a Hubbard U, it put 14 formation energies 0.1 eV per atom below their measured enthalpies, and made volumes 5% too small, on average. Its competing phases and elements may have used any of our builds. Put on one zero, their energies agreed within 0.13 meV per atom in nine of ten, but about one magnetic run in fifty ended in another state."}, "notes": ["The hull is built from a list of measured and predicted phases of these elements, in the same method. Most of those were relaxed by a learned potential and then loosely by DFT, which in a few left the potential's cell as it was.", "In our tests the cohesive energies of 22 transition metals missed by 0.4 eV per atom on average, and a compound carries its elements' errors in proportion.", "The formation energy leaves out zero-point energy, which matters with so much hydrogen.", "An organic compound can lie far above the hull and still keep, since its bonds change only over high barriers.", "The groups are judged by their atoms' distances, and leave out bonds to metals.", "A label such as C1 counts that element's sites, in the structure's order.", "The formation energy is relative to ferromagnetic fcc Co (lower in r²SCAN+rVV10 than its usual form), graphite, N₂ molecules, H₂ molecules and Cl₂ molecules.", "Our list of phases has no other structure of this formula, so none was compared.", "Without a U, the gap in r²SCAN+rVV10 of a compound with moments on an open d shell can be several times too narrow.", "r²SCAN+rVV10 can choose the wrong magnetic order, or give one to a crystal that really has none."], "caution": "Some of these results are doubtful; see the notes after them.", "values": {"formation_energy_eV_per_atom": -0.14, "energy_above_hull_meV_per_atom": 253, "cohesive_energy_eV_per_atom": 4.99, "band_gap_eV": 1.61, "gap_is_direct": false, "least_direct_gap_eV": 1.62, "density_g_per_cm3": 1.93, "volume_Å3_per_atom": 13.42, "magnetic_order": "ferromagnetic", "kind_of_order_is_decided_in_this_method": false, "net_moment_μB_per_formula_unit": 3.0, "covalent_groups_of_non_metals_per_formula_unit": {"C6H4N2": 1}, "dimensions_of_bonding": 1, "is_polar": false, "nearest_neighbours_Å": {"C–H": 1.08, "C–N": 1.16, "C–C": 1.38, "Co–N": 2.08, "Co–Cl": 2.39}, "neighbours": {"Co": "1 N at 2.08 Å and 5 Cl (2 at 2.39, 2 at 2.49 and 1 at 2.50 Å) [CoNCl₅ octahedron, angles 85 to 96°]", "C1 and C4": "1 H at 1.08 Å, 1 N at 1.34 Å and 1 C at 1.38 to 1.40 Å (N–C–C 122 to 123°)", "C2": "1 N at 1.16 Å and 1 C at 1.42 Å (N–C–C 180°)", "C3": "3 C (2 at 1.40 and 1 at 1.42 Å)", "C5 and C6": "1 H at 1.08 Å and 2 C at 1.38 to 1.40 Å (C–C–C 118 to 119°)", "N1": "1 C at 1.16 Å", "N2": "2 C at 1.34 Å (119° apart) and 1 Co at 2.08 Å", "H1, H2, H3 and H4": "1 C at 1.08 Å", "Cl1": "2 Co at 2.39 Å (96° apart)", "Cl2": "3 Co (2 at 2.49 and 1 at 2.50 Å)"}, "shortest_distances_of_other_pairs_Å": {"Co–Co": 3.54}, "lowest_mixture_of_other_formulas": [{"formula": "NH4Cl", "space_group": "P-43m", "share_of_atoms": 0.4, "formation_energy_eV_per_atom": -0.706, "structure_is_from": "the Materials Project"}, {"formula": "C", "share_of_atoms": 0.4}, {"formula": "CoCl2", "space_group": "R-3m", "share_of_atoms": 0.1, "formation_energy_eV_per_atom": -1.074, "structure_is_from": "the Materials Project"}, {"formula": "N2", "space_group": "P4_2/mnm", "share_of_atoms": 0.067, "formation_energy_eV_per_atom": -0.047, "structure_is_from": "the Materials Project"}, {"formula": "Co", "share_of_atoms": 0.033}], "energy_above_that_mixture_meV_per_atom": 253}, "measured": ["Measured at 298 K: a = 16.086 Å, b = 3.587 Å and c = 14.191 Å (Heine et al., CrystEngComm, 2019; COD 7232980). The relaxed volume is 1.7% smaller. In the measured cell, the relaxed fractional coordinates put the farthest atom 0.73 Å from its measured place.", "Measured: volume 13.65 Å³/atom (298 K, diffraction)."], "structure": {"cell": {"a": 16.088, "b": 3.535, "c": 14.158}, "sites": [["Co", "4c", 0.0218, 0.25, 0.1115], ["C", "4c", 0.1145, 0.25, 0.2921], ["C", "4c", 0.167, 0.25, 0.4537], ["C", "4c", 0.1816, 0.25, 0.3545], ["C", "4c", 0.2035, 0.25, 0.1643], ["C", "4c", 0.2626, 0.25, 0.3186], ["C", "4c", 0.2731, 0.25, 0.2217], ["N", "4c", 0.1558, 0.25, 0.5343], ["N", "4c", 0.1257, 0.25, 0.1986], ["H", "4c", 0.0509, 0.25, 0.3174], ["H", "4c", 0.2094, 0.25, 0.0882], ["H", "4c", 0.3154, 0.25, 0.3659], ["H", "4c", 0.3342, 0.25, 0.1902], ["Cl", "4c", 0.0468, 0.25, 0.8065], ["Cl", "4c", 0.4121, 0.25, 0.5135]], "relaxed_in": "r²SCAN+rVV10", "before_relaxation": {"source": "a measured one from the Crystallography Open Database", "space_group": "Pnma", "cell": {"a": 16.086, "b": 3.587, "c": 14.191}, "sites": [["Co", "4c", 0.0142, 0.25, 0.1123], ["C", "4c", 0.0938, 0.25, 0.3032], ["C", "4c", 0.1347, 0.25, 0.466], ["C", "4c", 0.1572, 0.25, 0.3686], ["C", "4c", 0.1926, 0.25, 0.1827], ["C", "4c", 0.2396, 0.25, 0.3431], ["C", "4c", 0.2572, 0.25, 0.2467], ["N", "4c", 0.1109, 0.25, 0.5427], ["N", "4c", 0.1141, 0.25, 0.2133], ["H", "4c", 0.0339, 0.25, 0.3226], ["H", "4c", 0.2038, 0.25, 0.113], ["H", "4c", 0.2842, 0.25, 0.3926], ["H", "4c", 0.3153, 0.25, 0.2246], ["Cl", "4c", 0.0602, 0.25, 0.8067], ["Cl", "4c", 0.412, 0.25, 0.5217]]}}, "notes_on_the_results": {"notes": ["DFT reaches this structure both by itself and after a learned potential has taken the relaxation's first steps. No distortion of lower symmetry was looked for, except any that an order of spins or orbitals brings, so the crystal may be unstable against one.", "Another state ties with parallel spins, which are shown by convention.", "In a separate calculation of its elastic constants at 0 K, a strain lowered the structure's energy, so it came out mechanically unstable. These values are for it undistorted.", "The crystal's relaxation moved far from the starting structure.", "Through its 1 N and 5 Cl, Co shares edges with 4 Co. That count leaves out C.", "The strongest bonds, judged by their lengths, form chains, and the shortest contact between those is H–Cl at 2.60 Å. Between atoms other than H it is C–N at 3.39 Å.", "The magnetic order is undecided, since the lowest states are too close to rank with confidence.", "The band gap is indirect, from a point near k = (0, 0.29, 0) to a point near k = (0.02, 0.42, 0.06). At their nearest, the two edges' k-points lie 0.24 Å⁻¹ apart. Both edges of the gap belong to the minority spin. The least direct gap within one spin lies at a point near k = (0, 0.43, 0). Here k is in the reciprocal axes of the conventional cell."]}, "run_times": {"relaxation_and_ground_state": ["The learned potential PET-OMat, first guess at the structure, which DFT may not use (60 atoms): 34 s on 4 vCPUs (AMD EPYC).", "r²SCAN+rVV10 single point, 16 runs: from 9 s (60 atoms, 20 k-points, light settings) to 42 s (120 atoms, 8 k-points, spin-polarised, light settings) on 16 vCPUs (AMD EPYC), summing to 7.0 min.", "r²SCAN+rVV10 relaxation, 6 runs (60 atoms, spin-polarised): from 31 s (8 k-points, 7 steps) to 2.2 min (56 k-points, 3 steps) on 16 vCPUs (AMD EPYC), summing to 7.7 min.", "r²SCAN+rVV10 single point with band energies, 3 runs (60 atoms, 56 k-points, spin-polarised): from 54 s (bands at 15 k-points) to 80 s (bands at 36 k-points) on 16 vCPUs (AMD EPYC), summing to 3.4 min.", "Together these used 4.9 vCPU-hours."]}}